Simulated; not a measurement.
{"formula": "CaLaMg2Ni", "space_group": "P4/mmm", "property": "orbital make-up of the electronic states", "method": {"name": "r²SCAN, with Löwdin's projections of the states", "program": "our DFT code", "known_error": "In our tests on 61 crystals, our DFT code and VASP agreed within 0.05 eV on a centre and 1 point on a share nine times in ten, but another choice of orbitals often changes a share by 10 to 60% of itself, and typically moves a centre by 0.1 eV, or by 0.3 for an early metal's d and 0.7 for a metal's p."}, "notes": ["Our DFT code projects the states on free atoms' orbitals, made orthogonal by Löwdin's method, and our own script averages over energy, so counts and shares are approximate.", "A shell's centre is the mean energy of the middle 80% of its filled states, over all its element's atoms, and its marks are the means around their 10% and 90% points. Its count includes its share of the bonds, so a formally empty shell has one too.", "Energies are from the Fermi level, and states are counted down to −12 eV, or −17 for La 5d. A shell may have gaps between its marks, so its centre is a mean and needn't be a level. Weight in a distant band can pull a mark far out, and the centre too.", "Densities of states are of both spins, and are converged to about 5%, except beside narrow peaks and in dips. Those at the Fermi level are averaged over about 0.1 eV, so beside a steep edge they take in its tail.", "The empty d shell of Ca is projected on for the shares, and not for the counts.", "The d shells of Ca and La are wide enough to take in part of the neighbours' states, so their weight in the filled states and at the Fermi level can be too high.", "The f shell of La is empty in the free atom, so its count is mixed in from other states, and its weight in the filled states and at the Fermi level depends much on the projection."], "caution": "Some of these results are doubtful; see the notes after them.", "structure": {"cell": {"a": 5.214, "c": 5.045}, "sites": [["Ca", "1a", 0, 0, 0], ["La", "1c", 0.5, 0.5, 0], ["Mg", "2e", 0, 0.5, 0.5], ["Ni", "1d", 0.5, 0.5, 0.5]], "relaxed_in": "r²SCAN", "starting_structure": "a calculated one from the Alexandria database"}, "values": {"filled_shells": {"La 5d": {"electrons_per_atom": 3.1, "centre_eV": -1.72, "lower_mark_eV": -3.2, "upper_mark_eV": -0.4}, "La 4f": {"electrons_per_atom": 0.2, "centre_eV": -1.54, "lower_mark_eV": -2.5, "upper_mark_eV": -0.2}, "Ni 3d": {"electrons_per_atom": 9.0, "centre_eV": -2.26, "lower_mark_eV": -2.8, "upper_mark_eV": -1.5}}, "states_at_the_fermi_level_per_eV_per_atom": 0.51, "mean_states_per_eV_per_atom_in_ranges_from_the_fermi_level": {"−1.5 to 0 eV": 0.61, "−0.3 to 0 eV": 0.52, "0 to 0.3 eV": 0.52, "0 to 1.5 eV": 0.79}, "shares_at_the_fermi_level_percent": {"La 5d": 26, "Ca 3d": 17, "Ni 3d": 10, "La 4f": 4, "the rest": 44}, "states_at_the_fermi_level_per_eV_per_atom_of_its_element": {"Ca 3d": 0.42, "La 5d": 0.66, "La 4f": 0.11, "Ni 3d": 0.24}}, "ground_state": {"method": "r²SCAN", "program": "our DFT code", "energy_above_hull_meV_per_atom": 56, "magnetic_order": "none"}, "notes_on_the_results": {"notes": ["Within 1.5 eV of the Fermi level the density of states, per eV and atom and averaged over about 0.1 eV, is highest (1.20) at +0.90 eV. Within 1.5 eV of the Fermi level it is lowest (0.49) at +0.05 eV.", "The rest of the states lies in shells that aren't named, such as most elements' outer s, or in no orbital, as between the atoms. At the Fermi level it is so large that the named shells are a poor description. Most metals' empty p shells aren't projected on, so their neighbours' counts and shares take in part of that weight."]}, "run_times": {"this_property": ["Our DFT code, r²SCAN single point with density of states, 2 runs (5 atoms, 7×7×7 k-mesh, 13×13×13 k-mesh for the density of states): 20 to 28 s each on 4 vCPUs (AMD EPYC).", "Of these, the runs added for the analysis of the shells (methods run: r²SCAN) used 1.9 vCPU-minutes.", "Of these, the runs added for the analysis of the Fermi level (methods run: r²SCAN) used 80 vCPU-seconds.", "A calculation may also rest on runs that weren't added for it."]}}